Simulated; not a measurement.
{"property": "capture of carriers at a defect's level", "host": "β-Ga₂O₃", "formula": "Ga2O3", "space_group": "C2/m", "defect": "Sn on a site of Ga next to an interstitial O", "symbol": "Sn_Ga–O_i", "level": "(+1/0)", "lies_on": "site 2 of Ga's 2 kinds (6 O at a mean 2.00 Å in the crystal)", "method": "Every value is calculated by DFT, and not measured, in our plane-wave PAW DFT code. Each is under its method's name: the screened hybrid HSE06; DD-r²SCAN, which is r²SCAN with a share of 1/ε∞ = 0.265 of unscreened exact exchange; the middle-range hybrid HISS; or plain r²SCAN, whose gap is too narrow. The cell has 170 sites, on r²SCAN's lattice, with one mean-value k-point and smooth cutoffs centred on 510 eV (HSE06 and HISS) and 540 eV (DD-r²SCAN and r²SCAN). Each charge's start came from a search of many sites, shapes and spins in r²SCAN and HSE06, on an earlier build. HSE06 relaxed those starts. To find two states that a downhill path joins, one charge's structure is then given the other charge and relaxed. Each method relaxed both states at those spins, and followed each along the line through the minima, with closed shells kept unpolarised. Lower electronic states were searched for at both minima's structures, and not at the other points. The points take a looser SCF tolerance than the default, which moved a test's energy by under 0.2 meV. Where the carrier leaves its orbital on the defect, the difference of the two curves is extended as a straight line. Levels have Kumagai and Oba's correction (Phys. Rev. B 89, 195205), and count from that method's own band edges. The ions beyond the cell are added, as a second vibration that a point charge displaces, to the relaxation energies, Huang–Rhys factors, light, barriers and cross-sections. Cross-sections follow Alkauskas, Yan and Van de Walle (Phys. Rev. B 90, 075202), on each method's anharmonic curves. All take HSE06's electron–phonon coupling with the bands within 26 meV of the edge, uncorrected for the cell's charge, and a point charge's Sommerfeld factor at HSE06's harmonic mean mass. That analysis is by our own code. There is no spin–orbit coupling, dispersion term, vibrational entropy or narrowing of the gap by vibrations.", "lab_check": {"result": "This kind missed most of the marks that were set before it was compared with measurements. Only its levels passed. The figures are HSE06's, mostly for Si, Ge and GaN, and no gate oxide or silicon nitride was checked.", "levels": "Passed in HSE06 and DD-r²SCAN, and missed in the other two. 55 of 57 were found, and missed by 0.13 eV on average (10% of the gap), and by up to 0.67. DD-r²SCAN's missed by 0.13, HISS's by 0.18 and r²SCAN's by 0.28. Differences within a host missed by 0.14 eV, which is 90% of their mean size, though those over 0.2 eV had the right sign in 93% of pairs. The only three in oxides (Ga₂O₃ and ZnO) were all about 0.4 eV too shallow (34 to 71% of their depth). HSE06's gaps of GaN and AlN are 8% too narrow, and the other hybrids' 5 to 16% too wide. Oxides' gaps may be further off.", "relaxation_energies": "Missed. 20 were too large by 0.17 eV on average (53% of the measured mean), as an offset and not a factor, and the other hybrids' were larger still. In GaN about 0.07 eV of that comes from how the measured ones are defined. Changes within a host were good to 28%, and those over 0.1 eV had the right sign in 96% of pairs. Ten phonon energies were 37% too low, largely as they leave out the ions beyond the cell.", "light": "Missed. All 16 energies were too low, by 0.45 eV on average (17%; DD-r²SCAN's missed by 12% and HISS's by 11%) and by up to 1.3 in ZnO, though changes over 0.2 eV within a host all had the right sign. Ten widths in GaN were within 11% on average, but their order was unreliable.", "cross_sections": "Missed badly. 30 of 44 got a value. The 16 that release under three times their relaxation energy were off by a median factor of 10, and by up to 10⁵. The other 14 were off by a median factor of about 6,000, and by up to 10¹⁰ or more, nearly all too low, as were all 7 at attractive centres.", "barriers": "Missed. The cross-sections' own had a value for only 11, which missed by 0.02 eV on average, or as much as their size. Of the 16 classical barriers on the curves, 8 were under 0.1 eV, and the rest were 0.12 to 2.3 eV. So a high barrier or a small cross-section here doesn't show that the real capture is slow."}, "known_error": "A random sample, of 69 levels of 25 defects, was repeated in HSE06 in a cell about twice as large, at one k-point. In gaps over 2 eV the levels moved by 0.3% of the gap on average, the relaxation energies by 1.5% of their mean and the barriers by 5% of theirs. In narrower gaps those were 1.3%, 7% and 27%, the last mostly in a few cases. Cross-sections typically moved under twofold, but at worst by over 10⁵ (in Ge). By the later, fuller set of those repeats, about one in nine distances between the minima, and one in seven Huang–Rhys factors, moved by 10% or more. Searching 26 crossings in all coordinates changed their barriers by about 20% of their mean, and lowered 5 by over 0.1 eV. In a small cell, VASP's HSE06 repeated 172 sums of the two relaxation energies to 0.3% of their mean in the wider gaps, and to 0.5% in the narrower. In one more it ended in another electronic state, and was 55% higher. A barrier that rests on an extended curve is rough. Searching 61 defects again, with three times the random moves, found a lower state at 7 of their 183 stable charges (4%).", "definitions": "Q is the mass-weighted distance along the straight line from the higher charge's minimum (x = 0) to the lower's (x = 1). A charge's relaxation energy is its energy at the other's structure above its own minimum. Its phonon energy is from the cell's curvature along Q about that minimum, and its Huang–Rhys factor counts the phonons in its relaxation. A barrier on the curves is the least classical energy at which the two states meet, with the carrier at its band's edge. Tunnelling or a crossing off the line can make a real activation energy far lower, and a repulsive centre's field adds to it. Marcus's is (released − λ)²/4λ, for the mean relaxation energy λ, where the two are within twofold. A capture is inverted if it releases more than the final charge's relaxation energy. Light's energies are vertical ones, between the level and that band's edge. They're given where they lie in the gap and both charges keep the carrier on the defect, and don't show that it glows. A width is at half height, for a Gaussian. It takes one vibration along the line for all those in the cell, and so is narrower than they would give wherever soft and stiff ones both take part. A cross-section is for direct capture by many phonons alone, into one final structure, and is the coefficient over √(3kT/m), with the density-of-states mass. It leaves out capture through excited or hydrogen-like states, other vibrations, Auger capture and light, so a real one can be far larger. The carrier is taken to be in its band, though many oxides trap holes by themselves. A host's atom between the sites, with an empty site beside it, has sometimes just swung aside by about 1 Å, with its bonds whole. A small v is a vacancy.", "notes_with_values_in_HSE06_unless_they_name_another_method": ["In this host HSE06 traps a hole with no defect, about 0.24 eV from its band's edge. So a defect binds one only by as much as its level is deeper than that.", "Some of these results are doubtful; see the notes after them."], "band_gap_eV": {"HSE06": 4.21, "DD-r²SCAN": 5.54, "HISS": 5.39, "r²SCAN": 3.02}, "level_above_valence_band_eV": {"HSE06": 2.61, "DD-r²SCAN": 3.21, "HISS": 3.4, "r²SCAN": 1.51}, "distance_between_the_minima_u½Å": {"HSE06": 5.62, "DD-r²SCAN": 5.7, "HISS": 6.23, "r²SCAN": 4.14}, "longest_move_of_an_atom_Å": {"HSE06": 0.65, "DD-r²SCAN": 0.7, "HISS": 0.82, "r²SCAN": 0.4}, "part_of_each_relaxation_energy_from_ions_beyond_the_cell_eV": 0.3, "states": [{"charge": 1, "net_spin_μB": 0, "structure_in_HSE06": "One Sn lies on a 6-fold site of Ga, with 7 O at 2.01 to 2.58 Å. One O lies 0.92 Å from a 3-fold site of O, with 1 O at 1.44 Å and 1 Ga at 1.88 Å. Those two atoms are 2.58 Å apart.", "relaxation_energy_eV": {"HSE06": 2.39, "DD-r²SCAN": 2.62, "HISS": 2.96, "r²SCAN": 1.73}, "phonon_energy_meV": {"HSE06": 32, "DD-r²SCAN": 32, "HISS": 29, "r²SCAN": 42}, "Huang_Rhys_factor": {"HSE06": 69.0, "DD-r²SCAN": 77.0, "HISS": 95.0, "r²SCAN": 38.0}}, {"charge": 0, "net_spin_μB": 1, "structure_in_HSE06": "One O lies between the sites, with 2 Ga at 2.01 to 2.22 Å, 3 O at 2.11 to 2.60 Å and 1 Sn at 2.19 Å. One Sn lies on a 6-fold site of Ga, with 7 O at 2.04 to 2.19 Å. Those two atoms are 2.19 Å apart.", "relaxation_is_a_rough_one_from_an_extended_curve_in": "HSE06, DD-r²SCAN, HISS and r²SCAN", "relaxation_energy_eV": {"HSE06": 4.33, "DD-r²SCAN": 5.14, "HISS": 5.72, "r²SCAN": 2.73}, "phonon_energy_meV": {"HSE06": 33, "DD-r²SCAN": 35, "HISS": 35, "r²SCAN": 32}, "Huang_Rhys_factor": {"HSE06": 130.0, "DD-r²SCAN": 140.0, "HISS": 160.0, "r²SCAN": 79.0}}], "electron_capture": {"reaction": "Sn_Ga–O_i(+1) + e⁻ → Sn_Ga–O_i(0)", "centre": "attractive", "energy_released_eV": {"HSE06": 1.6, "DD-r²SCAN": 2.33, "HISS": 1.99, "r²SCAN": 1.51}, "barrier_rests_on_an_extended_curve_in": "HSE06, DD-r²SCAN, HISS and r²SCAN", "barrier_on_the_curves_eV": {"r²SCAN": "0.0 to 0.2, by where the extension begins"}, "Marcus's_barrier_eV": {"HSE06": 0.23, "DD-r²SCAN": 0.15, "HISS": 0.32, "r²SCAN": 0.06}, "absorbed_light_that_frees_the_carrier_eV": {"HSE06": 3.99, "DD-r²SCAN": 4.95, "HISS": 4.95}, "doubts_on_the_cross_section": "An attractive centre often captures much faster through its hydrogen-like states.", "direct_multiphonon_cross_section_at_300_K_cm²": {"HSE06": 2.1e-22, "DD-r²SCAN": 7.3e-21, "HISS": 3.4e-24}, "its_range_among_the_hybrids_in_decades": 3.3, "in_HSE06": {"coupling_eV_per_u½Å": 0.0042, "coupling_taken_at": "Sn_Ga–O_i(0)", "Sommerfeld_factor_at_300_K": 7.7, "coefficient_at_300_K_cm³_per_s": 4.8e-15, "cross_section_cm²": {"150 K": "under 1e-24", "450 K": 1.5e-20}, "its_activation_energy_near_300_K_eV": 0.32}}, "hole_capture": {"reaction": "Sn_Ga–O_i(0) + h⁺ → Sn_Ga–O_i(+1)", "centre": "neutral", "energy_released_eV": {"HSE06": 2.61, "DD-r²SCAN": 3.21, "HISS": 3.4, "r²SCAN": 1.51}, "barrier_on_the_curves_eV": {"HSE06": 0.01, "HISS": 0.06, "r²SCAN": 0.02}, "Marcus's_barrier_eV": {"HSE06": 0.04, "DD-r²SCAN": 0.03, "HISS": 0.05, "r²SCAN": 0.06}, "emitted_light_eV": {"HSE06": 0.21, "DD-r²SCAN": 0.59, "HISS": 0.44}, "no_cross_section": "No usable electron–phonon coupling was obtained."}, "agreement_between_methods": {"the_level_lies": {"in the gap's upper half": "HSE06, DD-r²SCAN, HISS and r²SCAN"}, "the_lower_barrier_on_the_curves_is": {"the hole's": "HSE06, DD-r²SCAN and HISS"}, "the_electron's_capture_is": {"not inverted": "HSE06, DD-r²SCAN, HISS and r²SCAN"}, "the_hole's_capture_is": {"inverted": "HSE06, DD-r²SCAN and HISS", "not inverted": "r²SCAN"}, "range_of_λ_among_the_hybrids_as_percent_of_its_mean": 25}, "atoms_in_HSE06": {"orbital_that_takes_the_carrier": "By Löwdin's projections at x = 0.5 and one k-point, which can make like atoms differ, it has 51% on O1 (mostly p), 34% on O2 (mostly p) and 7% on O8 (mostly p), and 1% on the half of the atoms that is furthest from the defect.", "bonds_and_near_distances_that_change_most_Å_from_+1_to_0": ["O2–O1 1.442 → 2.110", "Ga2–O1 2.771 → 2.221", "O1–Sn1 2.581 → 2.195", "Ga1–O2 2.280 → 1.905", "O1–O8 2.41 → 2.15", "Ga1–O1 1.882 → 2.011", "O5–Sn1 2.038 → 2.159"], "columns": "atom | place at x = 0, in Å from the defect's middle | move to x = 1, in Å | moments at x = 0 and 1, in μB | Bader charges likewise", "nearest_atoms": ["O1 | 0.56 0.67 -0.95 | 0.31 -0.56 0.08 | 0.00 0.62 | -0.67 -0.95", "Sn1 | -0.56 -0.67 0.95 | 0.12 0.08 -0.20 | 0.00 0.00 | 2.63 2.62", "O2 | -0.59 1.03 -0.16 | -0.27 0.12 -0.10 | 0.00 0.20 | -0.79 -1.23", "Ga1 | -0.56 0.89 -2.44 | 0.07 0.00 0.32 | 0.00 0.00 | 2.00 2.02", "O3 | -2.52 -0.64 0.49 | 0.04 -0.03 0.04 | 0.00 0.00 | -1.33 -1.33", "O4 | -0.17 -2.18 -0.35 | -0.01 -0.10 -0.03 | 0.00 0.00 | -1.33 -1.33", "O5 | -0.65 -2.20 2.30 | 0.02 0.04 -0.07 | 0.00 0.00 | -1.34 -1.35", "O6 | 1.42 -0.61 1.47 | 0.04 -0.04 0.09 | 0.00 0.00 | -1.33 -1.34", "O7 | -0.66 0.90 2.35 | 0.02 0.00 -0.06 | 0.00 0.00 | -1.34 -1.35", "O8 | 2.46 -0.64 -1.67 | 0.23 -0.05 -0.05 | 0.00 0.16 | -1.32 -1.25", "Ga2 | 2.77 -0.61 0.13 | -0.04 0.01 0.00 | 0.00 0.00 | 1.99 2.01", "O9 | -2.45 2.47 0.56 | -0.09 0.10 0.11 | 0.00 0.02 | -1.33 -1.33"]}, "curves_in_HSE06": {"columns": "x | Q in u½Å | the cell's energy in eV above its own minimum, of Sn_Ga–O_i(+1) | of Sn_Ga–O_i(0). Brackets mark a point that the curve leaves out, as one charge's electrons are changing their state there or before it, and a dash one that wasn't obtained.", "points": ["-0.80 | -4.53 | 2.478 | (4.444)", "-0.57 | -3.20 | 1.367 | (3.341)", "-0.38 | -2.11 | 0.605 | (2.581)", "-0.20 | -1.13 | 0.170 | (2.145)", "0.00 | 0.00 | 0.000 | (1.969)", "0.17 | 0.94 | 0.101 | (2.058)", "0.33 | 1.87 | 0.364 | (2.054)", "0.50 | 2.81 | 0.730 | 1.154", "0.67 | 3.75 | 1.149 | 0.495", "0.83 | 4.69 | 1.602 | 0.119", "1.00 | 5.62 | 2.095 | 0.000", "1.18 | 6.63 | 2.682 | 0.127", "1.39 | 7.82 | 3.485 | 0.589", "1.61 | 9.04 | (4.490) | 1.409", "1.82 | 10.25 | (5.783) | 2.629"]}, "host_crystal": {"primitive_cell_Å": ["0.0000 3.0398 0.0000", "-1.3888 0.0000 5.6410", "6.1283 -1.5199 0.0022"], "supercell_matrix": [[-2, -2, -1], [-4, 1, 0], [1, -1, -2]], "nearest_image_Å": 12.6, "means_over_directions_in_r²SCAN": {"optical_permittivity": 3.78, "static_permittivity": 11.0, "mean_longitudinal_optical_phonon_meV": 80}, "masses_of_one_band_and_valley_in_HSE06": {"electron": {"density_of_states": 0.27, "harmonic_mean": 0.27}, "hole": {"density_of_states": 3.7, "harmonic_mean": 3.6}}}, "notes_on_the_results": {"notes_with_values_in_HSE06_unless_they_name_another_method": ["This Sn_Ga–O_i(+1) lies 0.21 eV above the lowest that was found at that charge, and so is metastable. The level between the two charges' lowest states is at 2.82 eV from the valence band's edge.", "At the other charge's structure Sn_Ga–O_i(+1) has a lower electronic state than the one whose values are given: by 0.07 eV in HSE06 (net spin 0 μB), 0.19 eV in DD-r²SCAN (net spin 0 μB) and 0.16 eV in HISS (net spin 0 μB).", "Sn_Ga–O_i(0) is never the lowest charge (a negative U), by at least 0.18 eV: +1 and -1 are equal at 2.64 eV from the valence band's edge.", "In the search for starts this pair at +1 lay above its separated parts at every Fermi level, so there it isn't bound, and would last only while they can't move.", "In HSE06, DD-r²SCAN and HISS an atom moves by over 0.6 Å, so one straight vibration describes the change only roughly.", "In r²SCAN an atom ended over 0.25 Å from its start, so the values are for another structure than HSE06's."]}, "run_times": ["HSE06 relaxation and search for lower electronic states in our DFT code, 4 runs (171 atoms): 21 to 27 s each on one H100.", "HSE06 in our DFT code: both charges' relaxations, the points of both curves, and the searches for lower electronic states (171 atoms): 241 s on one H100.", "HSE06 relaxation of the perfect supercell, and band edges in the primitive cell, in our DFT code (170 atoms): 19 s on one H200.", "HSE06 electron–phonon couplings with the band edges in our DFT code (171 atoms): 120 s on one H100.", "DD-r²SCAN in our DFT code: both charges' relaxations, the points of both curves, and the searches for lower electronic states (171 atoms): 365 s on one H100.", "DD-r²SCAN relaxation of the perfect supercell, and band edges in the primitive cell, in our DFT code (170 atoms): 17 s on one H200.", "HISS in our DFT code: both charges' relaxations, the points of both curves, and the searches for lower electronic states (171 atoms): 325 s on one H100.", "HISS relaxation of the perfect supercell, and band edges in the primitive cell, in our DFT code (170 atoms): 51 s on one H200.", "r²SCAN in our DFT code: both charges' relaxations, the points of both curves, and the searches for lower electronic states (171 atoms): 1,212 s on 32 vCPUs (AMD EPYC 9755).", "r²SCAN relaxation of the perfect supercell, and band edges in the primitive cell, in our DFT code (170 atoms): 20 s on 32 vCPUs (AMD EPYC)."]}